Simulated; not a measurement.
{"formula": "Cr2O3", "space_group": "R-3c", "property": "the optical frequencies, with the atoms that move in each", "method": {"name": "lattice dynamics at Γ, starting from the crystal as relaxed in HSE06+D3", "program": "our DFT code", "run_in": "HSE06+D3", "as_run": ["Our DFT code calculated the vibrations at Γ by perturbation theory in HSE06+D3, for the relaxed crystal, in its magnetic order. The force constants come from a coarser k-mesh than usual, on which soft polar vibrations come out too soft."], "in_general": "The harmonic frequencies at the zone centre of the primitive cell are calculated in the ground state's own method and magnetic order, for a metal or an insulator. They leave out the longitudinal shift, anharmonicity and the rest of the zone, so they can't show that a crystal is stable. Against 15 or more crystals' measurements, r²SCAN's and HSE06's highest frequency was typically 2 or 3% off, more if soft. Our DFT code gives the force constants, or VASP the forces on displaced atoms, from which our own scripts take them. The scripts impose the crystal's symmetry and the acoustic sum rule, and find the modes."}, "notes": ["Our DFT code calculated the vibrations at Γ by perturbation theory in HSE06+D3, for the relaxed crystal, in its magnetic order. The force constants come from a coarser k-mesh than usual, on which soft polar vibrations come out too soft."], "structure": {"cell": {"a": 4.919, "c": 13.523}, "sites": [["Cr", "12c", 0, 0, 0.1528], ["O", "18e", 0.3061, 0, 0.25]], "relaxed_in": "HSE06+D3", "starting_structure": "a measured one from the Crystallography Open Database"}, "values": {"lowest_optical_vibration_at_Γ_in_cm⁻¹": 270, "highest_vibration_at_Γ_without_the_longitudinal_shift_in_cm⁻¹": 718}, "notes_on_the_results": {"notes": ["Optical vibrations at Γ in cm⁻¹, each with the element that has the largest share of its kinetic energy: 270 (96% Cr), 308 (×2, 87% Cr), 309 (92% Cr), 314 (×2, 96% Cr), 364 (×2, 66% O), 410 (×2, 73% Cr), 422 (86% O), 446 (100% Cr), 459 (×2, 94% O), 471 (96% O), 541 (×2, 99% O), 551 (×2, 78% O), 551 (83% O), 559 (92% O), 625 (×2, 94% O), 636 (×2, 93% O), 659 (100% O), 718 (100% O). In a polar crystal these are the transverse frequencies.", "Each element's frequency in cm⁻¹, if one of its atoms moved in every primitive cell, all in step, with the other atoms held, as a root mean square over sites and directions: Cr 345 and O 532. The root mean square of all the frequencies at Γ, with the three acoustic ones as zero, is 466 cm⁻¹."]}, "run_times": {"this_calculation": ["Our DFT code, HSE06+D3 DFPT Γ-point phonons with their ground state (10 atoms, 50 k-points, spin-polarised): 7.1 min on 16 vCPUs (AMD EPYC)."]}}